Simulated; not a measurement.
{"formula": "Nb6Ru5Pt", "space_group": "C2/m", "property": "Mössbauer parameters", "of": {"nucleus": "99Ru"}, "method": {"name": "r²SCAN", "program": "dft", "known_error": "In our tests its isomer shifts missed 11 measured ones by 0.06 mm/s on average, of a range of 1.9."}, "notes": ["The parameters are for atoms at rest. Velocities are for the γ ray of 89.4 keV. The coupling is eQVzz, for the excited level's tabulated quadrupole moment Q of +231 mb (Stone, IAEA, INDC(NDS)-0833, 2021). A site's number counts its element's sites in the structure's order.", "The isomer shift is against Ru metal, from the density at the nucleus by a straight line that is fitted to the measured shifts of 11 sites. Four of those are complex ions, which we calculated in salts of our own choice. We haven't compared this nucleus's calculated couplings with measured ones.", "Spin–orbit coupling is left out, which can move the gradients at and beside Pt. In our tests it moved some heavy elements' by next to nothing, and Bi's in Bi₂Se₃ by over half."], "structure": {"cell": {"a": 13.652, "b": 6.095, "c": 4.636, "beta": 98.96}, "sites": [["Nb", "4g", 0, 0.2461, 0], ["Nb", "8j", 0.1628, 0.2457, 0.7116], ["Ru", "2c", 0, 0, 0.5], ["Ru", "4i", 0.1771, 0, 0.2149], ["Ru", "4i", 0.3275, 0, 0.7835], ["Pt", "2d", 0, 0.5, 0.5]], "relaxed_in": "r²SCAN", "starting_structure": "a calculated one from the Alexandria database"}, "values": {"sites": {"Ru1": {"isomer_shift_mm_per_s": 0.07, "quadrupole_coupling_mm_per_s": -0.78, "Vzz_1e21_V_per_m2": -10.0, "asymmetry": 0.39, "Vzz_axis": "towards a neighbouring Ru"}, "Ru2": {"isomer_shift_mm_per_s": 0.02, "quadrupole_coupling_mm_per_s": -0.18, "Vzz_1e21_V_per_m2": -2.27, "asymmetry": 0.55, "Vzz_axis": "towards a neighbouring Ru"}, "Ru3": {"isomer_shift_mm_per_s": 0.0, "quadrupole_coupling_mm_per_s": 0.08, "Vzz_1e21_V_per_m2": 1.05, "asymmetry": 0.42, "Vzz_axis": "at 54° to its shortest bond (to Nb)"}}, "mean_isomer_shift_mm_per_s": 0.02}, "ground_state": {"method": "r²SCAN", "program": "dft", "energy_above_hull_meV_per_atom": 66, "magnetic_order": "none"}, "notes_on_the_results": {"notes": ["At Ru2, a coarser mesh of k-points changes the quadrupole coupling by 0.01 mm/s.", "At Ru3, a coarser mesh of k-points changes the quadrupole coupling by 0.01 mm/s.", "By Löwdin's projections, Ru1's d orbitals hold 7.36 electrons, and dxy + dx²−y² − (dxz + dyz)/2 − dz² is −0.05, with z along the axis of Vzz; Ru2's d orbitals hold 7.29 electrons, and dxy + dx²−y² − (dxz + dyz)/2 − dz² is −0.03, with z along the axis of Vzz; Ru3's d orbitals hold 7.30 electrons, and dxy + dx²−y² − (dxz + dyz)/2 − dz² is +0.02, with z along the axis of Vzz. These counts move charge from anions to cations, so they compare only between sites with like neighbours, and to about 0.03 electron. A positive imbalance makes Vzz more positive, but uneven p orbitals, which aren't counted, often outweigh it."]}, "run_times": {"this_property": ["r²SCAN single point with electric field gradients, 2 runs (12 atoms): 10 s (480 k-points) and 41 s (1,050 k-points) on 16 vCPUs.", "r²SCAN single point (12 atoms, 480 k-points): 31 s on 16 vCPUs (Intel Xeon).", "Together these used 22 vCPU-minutes."]}}